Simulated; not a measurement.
{"material": "amorphous Zr₀.₆Ge₀.₄O₂ on 4H-SiC", "family": "amorphous insulators on GaN and silicon carbide", "design": {"channel": "4H-SiC", "host": "Zr", "guest": "Ge", "share": 0.4, "nitrogen": 0}, "what": "one periodic stack of amorphous Zr₀.₆Ge₀.₄O₂ and 4H-SiC(0001), with two interfaces", "formula": "Zr20C120Ge13H24O78Si120", "method": "Quenched from the melt with the learned potential PET-MAD, and partly relaxed in r²SCAN with the channel's inner planes held. The barriers use this stack's line-up, HSE06 edges for the channel, and dielectric-dependent PBE0 edges for the vibrating glass. The channel is two mirrored halves, whose backs are capped with hydrogen and face each other across a gap.", "check_against_measurements": {"summary": "Barriers for holes were compared with 18 photoemission values from three groups, mostly of simple oxides on GaN. A change of insulator within one group's values was 0.63 eV off, against 1.03 eV for predicting no change, but among the metal oxides alone it was hardly better than predicting no change. Barriers for electrons failed the same check (1.6 eV off, no better than no change), and oxynitrides, the interface's own dipole and the other properties are unchecked.", "properties": {"barrier for holes": {"bar": "missed, with an error in a change of 0.63 eV, where 0.5 was allowed and predicting no change gives 1.03", "least_change_taken_as_resolved": "0.65 eV"}}, "failed": {"barrier for electrons": "an error in a change of 1.63 eV, against a bar of 0.50 and 1.60 for predicting no change"}}, "known_limit": "Against 12 measured cases on GaN and SiC, ten of this method's conduction edges were within about 0.8 eV, as often high as low. MgO's was about 3 eV too low, and that of an oxide of Al and Ti 1.5 eV too high. So a change in the barrier for electrons between insulators was no better than predicting none.", "caveats": ["By our own rule, a cell is partly crystallised if its cations' strongest Bragg peak is over half a perfect crystal's. Glassy ones have 0.15 to 0.4 of it, and some lie between.", "The hybrid's gaps of these glasses can miss those of real films by about 2 eV either way. Silica's is 9.9 eV against a measured 8.9 (Afanas'ev and Stesmans, 2000), and MgO's barriers on GaN are 2.3 eV for holes and 0.1 for electrons, against a measured 1.2 and 2.8 (Supardan and colleagues, 2019)."], "quench_ps": 13.8, "partly_crystallised": false, "strongest_bragg_peak_of_the_cations": 0.261, "barriers_ev": {"electrons": 0.394, "holes": 2.591}, "r2scan_gap_at_one_k_point_ev": 2.715, "largest_force_left_ev_angstrom": 0.683, "structure_from_learned_potential": {"lattice_angstrom": [[9.228, 5.328, 0.0], [-9.228, 5.328, 0.0], [0.0, 0.0, 44.939]], "sites_fractional": [["Si", 0.9978, 0.5146, 0.6131], ["Si", 0.1647, 0.8382, 0.6093], ["Si", 0.996, 0.0017, 0.6096], ["Si", 0.1695, 0.3377, 0.6101], ["Si", 0.3321, 0.6699, 0.6094], ["Si", 0.334, 0.1696, 0.6101], ["Si", 0.4997, 0.5014, 0.6082], ["Si", 0.6627, 0.8315, 0.6108], ["Si", 0.4998, 0.0037, 0.6109], ["Si", 0.6666, 0.3336, 0.6103], ["Si", 0.8298, 0.6725, 0.6074], ["Si", 0.8307, 0.1662, 0.6096], ["C", 0.1652, 0.6707, 0.5963], ["C", 0.333, 0.0033, 0.5966], ["C", 0.1664, 0.1688, 0.5963], ["C", 0.3331, 0.5031, 0.5953], ["C", 0.4992, 0.8368, 0.5965], ["C", 0.4998, 0.3337, 0.5959], ["C", 0.6634, 0.6686, 0.5946], ["C", 0.8295, 0.9992, 0.5958], ["C", 0.6655, 0.168, 0.5953], ["C", 0.831, 0.5034, 0.5964], ["C", 0.9992, 0.8369, 0.5948], ["C", 0.0002, 0.3411, 0.599], ["Si", 0.1658, 0.6668, 0.5541], ["Si", 0.3334, 0.0006, 0.5541], ["Si", 0.1667, 0.1669, 0.554], ["Si", 0.3331, 0.5005, 0.5536], ["Si", 0.5003, 0.8343, 0.5542], ["Si", 0.4999, 0.3329, 0.5538], ["Si", 0.6661, 0.6672, 0.5532], ["Si", 0.8322, 0.9994, 0.554], ["Si", 0.6662, 0.1665, 0.5539], ["Si", 0.8331, 0.5001, 0.5541], ["Si", 0.0, 0.8341, 0.5534], ["Si", 0.0001, 0.3356, 0.555], ["C", 0.1667, 0.5, 0.5399], ["C", 0.3333, 0.8333, 0.5399], ["C", 0.1667, 1.0, 0.5399], ["C", 0.3333, 0.3333, 0.5399], ["C", 0.5, 0.6667, 0.5399], ["C", 0.5, 0.1667, 0.5399], ["C", 0.6667, 0.5, 0.5399], ["C", 0.8333, 0.8333, 0.5399], ["C", 0.6667, 1.0, 0.5399], ["C", 0.8333, 0.3333, 0.5399], ["C", 0.0, 0.6667, 0.5399], ["C", 0.0, 0.1667, 0.5399], ["Si", 0.1667, 0.5, 0.4978], ["Si", 0.3333, 0.8333, 0.4978], ["Si", 0.1667, 1.0, 0.4978], ["Si", 0.3333, 0.3333, 0.4978], ["Si", 0.5, 0.6667, 0.4978], ["Si", 0.5, 0.1667, 0.4978], ["Si", 0.6667, 0.5, 0.4978], ["Si", 0.8333, 0.8333, 0.4978], ["Si", 0.6667, 1.0, 0.4978], ["Si", 0.8333, 0.3333, 0.4978], ["Si", 0.0, 0.6667, 0.4978], ["Si", 0.0, 0.1667, 0.4978], ["C", 0.1667, 0.6667, 0.4837], ["C", 0.3333, 0.0, 0.4837], ["C", 0.1667, 0.1667, 0.4837], ["C", 0.3333, 0.5, 0.4837], ["C", 0.5, 0.8333, 0.4837], ["C", 0.5, 0.3333, 0.4837], ["C", 0.6667, 0.6667, 0.4837], ["C", 0.8333, 0.0, 0.4837], ["C", 0.6667, 0.1667, 0.4837], ["C", 0.8333, 0.5, 0.4837], ["C", 0.0, 0.8333, 0.4837], ["C", 0.0, 0.3333, 0.4837], ["Si", 0.1667, 0.6667, 0.4417], ["Si", 0.3333, 0.0, 0.4417], ["Si", 0.1667, 0.1667, 0.4417], ["Si", 0.3333, 0.5, 0.4417], ["Si", 0.5, 0.8333, 0.4417], ["Si", 0.5, 0.3333, 0.4417], ["Si", 0.6667, 0.6667, 0.4417], ["Si", 0.8333, 0.0, 0.4417], ["Si", 0.6667, 0.1667, 0.4417], ["Si", 0.8333, 0.5, 0.4417], ["Si", 0.0, 0.8333, 0.4417], ["Si", 0.0, 0.3333, 0.4417], ["C", 1.0, 0.5, 0.4278], ["C", 0.1667, 0.8333, 0.4278], ["C", 0.0, 0.0, 0.4278], ["C", 0.1667, 0.3333, 0.4278], ["C", 0.3333, 0.6667, 0.4278], ["C", 0.3333, 0.1667, 0.4278], ["C", 0.5, 0.5, 0.4278], ["C", 0.6667, 0.8333, 0.4278], ["C", 0.5, 1.0, 0.4278], ["C", 0.6667, 0.3333, 0.4278], ["C", 0.8333, 0.6667, 0.4278], ["C", 0.8333, 0.1667, 0.4278], ["Si", 1.0, 0.5, 0.3857], ["Si", 0.1667, 0.8333, 0.3857], ["Si", 0.0, 0.0, 0.3857], ["Si", 0.1667, 0.3333, 0.3857], ["Si", 0.3333, 0.6667, 0.3857], ["Si", 0.3333, 0.1667, 0.3857], ["Si", 0.5, 0.5, 0.3857], ["Si", 0.6667, 0.8333, 0.3857], ["Si", 0.5, 1.0, 0.3857], ["Si", 0.6667, 0.3333, 0.3857], ["Si", 0.8333, 0.6667, 0.3857], ["Si", 0.8333, 0.1667, 0.3857], ["C", 0.1667, 0.6667, 0.3717], ["C", 0.3333, 0.0, 0.3717], ["C", 0.1667, 0.1667, 0.3717], ["C", 0.3333, 0.5, 0.3717], ["C", 0.5, 0.8333, 0.3717], ["C", 0.5, 0.3333, 0.3717], ["C", 0.6667, 0.6667, 0.3717], ["C", 0.8333, 0.0, 0.3717], ["C", 0.6667, 0.1667, 0.3717], ["C", 0.8333, 0.5, 0.3717], ["C", 0.0, 0.8333, 0.3717], ["C", 0.0, 0.3333, 0.3717], ["H", 0.1667, 0.6667, 0.3479], ["H", 0.3333, 0.0, 0.3479], ["H", 0.1667, 0.1667, 0.3479], ["H", 0.3333, 0.5, 0.3479], ["H", 0.5, 0.8333, 0.3479], ["H", 0.5, 0.3333, 0.3479], ["H", 0.6667, 0.6667, 0.3479], ["H", 0.8333, 0.0, 0.3479], ["H", 0.6667, 0.1667, 0.3479], ["H", 0.8333, 0.5, 0.3479], ["H", 0.0, 0.8333, 0.3479], ["H", 0.0, 0.3333, 0.3479], ["Si", 0.0014, 0.5031, 0.9998], ["Si", 0.1679, 0.8355, 0.9997], ["Si", 0.0012, 0.0009, 0.0012], ["Si", 0.1717, 0.3347, 0.0013], ["Si", 0.3319, 0.6682, 0.0002], ["Si", 0.3356, 0.1662, 0.999], ["Si", 0.5031, 0.5013, 0.9999], ["Si", 0.666, 0.8268, 0.9971], ["Si", 0.5045, 0.0037, 0.9986], ["Si", 0.6682, 0.3344, 0.0012], ["Si", 0.8363, 0.6689, 0.0014], ["Si", 0.8434, 0.1716, 0.9974], ["C", 0.1667, 0.6688, 0.0141], ["C", 0.3368, 0.0012, 0.0135], ["C", 0.1702, 0.1672, 0.0144], ["C", 0.3368, 0.5029, 0.0139], ["C", 0.5027, 0.8347, 0.0121], ["C", 0.4996, 0.3328, 0.0138], ["C", 0.6678, 0.6669, 0.0143], ["C", 0.8313, 0.9992, 0.0121], ["C", 0.6734, 0.1682, 0.0128], ["C", 0.8344, 0.5004, 0.0148], ["C", 0.0025, 0.8354, 0.0148], ["C", 0.0038, 0.3359, 0.0136], ["Si", 0.1665, 0.6671, 0.056], ["Si", 0.334, 0.0002, 0.0556], ["Si", 0.1677, 0.1666, 0.0562], ["Si", 0.3341, 0.5007, 0.056], ["Si", 0.5009, 0.8339, 0.0551], ["Si", 0.4995, 0.3331, 0.0559], ["Si", 0.6667, 0.667, 0.056], ["Si", 0.8319, 0.9995, 0.0551], ["Si", 0.6683, 0.1666, 0.0554], ["Si", 0.8336, 0.4999, 0.0563], ["Si", 0.0006, 0.8337, 0.0563], ["Si", 0.0001, 0.3334, 0.0558], ["C", 0.1667, 0.5, 0.0699], ["C", 0.3333, 0.8333, 0.0699], ["C", 0.1667, 1.0, 0.0699], ["C", 0.3333, 0.3333, 0.0699], ["C", 0.5, 0.6667, 0.0699], ["C", 0.5, 0.1667, 0.0699], ["C", 0.6667, 0.5, 0.0699], ["C", 0.8333, 0.8333, 0.0699], ["C", 0.6667, 1.0, 0.0699], ["C", 0.8333, 0.3333, 0.0699], ["C", 0.0, 0.6667, 0.0699], ["C", 0.0, 0.1667, 0.0699], ["Si", 0.1667, 0.5, 0.1121], ["Si", 0.3333, 0.8333, 0.1121], ["Si", 0.1667, 1.0, 0.1121], ["Si", 0.3333, 0.3333, 0.1121], ["Si", 0.5, 0.6667, 0.1121], ["Si", 0.5, 0.1667, 0.1121], ["Si", 0.6667, 0.5, 0.1121], ["Si", 0.8333, 0.8333, 0.1121], ["Si", 0.6667, 1.0, 0.1121], ["Si", 0.8333, 0.3333, 0.1121], ["Si", 0.0, 0.6667, 0.1121], ["Si", 0.0, 0.1667, 0.1121], ["C", 0.1667, 0.6667, 0.1261], ["C", 0.3333, 0.0, 0.1261], ["C", 0.1667, 0.1667, 0.1261], ["C", 0.3333, 0.5, 0.1261], ["C", 0.5, 0.8333, 0.1261], ["C", 0.5, 0.3333, 0.1261], ["C", 0.6667, 0.6667, 0.1261], ["C", 0.8333, 0.0, 0.1261], ["C", 0.6667, 0.1667, 0.1261], ["C", 0.8333, 0.5, 0.1261], ["C", 0.0, 0.8333, 0.1261], ["C", 0.0, 0.3333, 0.1261], ["Si", 0.1667, 0.6667, 0.1681], ["Si", 0.3333, 0.0, 0.1681], ["Si", 0.1667, 0.1667, 0.1681], ["Si", 0.3333, 0.5, 0.1681], ["Si", 0.5, 0.8333, 0.1681], ["Si", 0.5, 0.3333, 0.1681], ["Si", 0.6667, 0.6667, 0.1681], ["Si", 0.8333, 0.0, 0.1681], ["Si", 0.6667, 0.1667, 0.1681], ["Si", 0.8333, 0.5, 0.1681], ["Si", 0.0, 0.8333, 0.1681], ["Si", 0.0, 0.3333, 0.1681], ["C", 1.0, 0.5, 0.182], ["C", 0.1667, 0.8333, 0.182], ["C", 0.0, 0.0, 0.182], ["C", 0.1667, 0.3333, 0.182], ["C", 0.3333, 0.6667, 0.182], ["C", 0.3333, 0.1667, 0.182], ["C", 0.5, 0.5, 0.182], ["C", 0.6667, 0.8333, 0.182], ["C", 0.5, 1.0, 0.182], ["C", 0.6667, 0.3333, 0.182], ["C", 0.8333, 0.6667, 0.182], ["C", 0.8333, 0.1667, 0.182], ["Si", 1.0, 0.5, 0.2241], ["Si", 0.1667, 0.8333, 0.2241], ["Si", 0.0, 0.0, 0.2241], ["Si", 0.1667, 0.3333, 0.2241], ["Si", 0.3333, 0.6667, 0.2241], ["Si", 0.3333, 0.1667, 0.2241], ["Si", 0.5, 0.5, 0.2241], ["Si", 0.6667, 0.8333, 0.2241], ["Si", 0.5, 1.0, 0.2241], ["Si", 0.6667, 0.3333, 0.2241], ["Si", 0.8333, 0.6667, 0.2241], ["Si", 0.8333, 0.1667, 0.2241], ["C", 0.1667, 0.6667, 0.2381], ["C", 0.3333, 0.0, 0.2381], ["C", 0.1667, 0.1667, 0.2381], ["C", 0.3333, 0.5, 0.2381], ["C", 0.5, 0.8333, 0.2381], ["C", 0.5, 0.3333, 0.2381], ["C", 0.6667, 0.6667, 0.2381], ["C", 0.8333, 0.0, 0.2381], ["C", 0.6667, 0.1667, 0.2381], ["C", 0.8333, 0.5, 0.2381], ["C", 0.0, 0.8333, 0.2381], ["C", 0.0, 0.3333, 0.2381], ["H", 0.1667, 0.6667, 0.262], ["H", 0.3333, 0.0, 0.262], ["H", 0.1667, 0.1667, 0.262], ["H", 0.3333, 0.5, 0.262], ["H", 0.5, 0.8333, 0.262], ["H", 0.5, 0.3333, 0.262], ["H", 0.6667, 0.6667, 0.262], ["H", 0.8333, 0.0, 0.262], ["H", 0.6667, 0.1667, 0.262], ["H", 0.8333, 0.5, 0.262], ["H", 0.0, 0.8333, 0.262], ["H", 0.0, 0.3333, 0.262], ["O", 0.6817, 0.333, 0.9108], ["O", 0.9271, 0.5577, 0.8994], ["O", 0.8835, 0.1781, 0.8837], ["O", 0.6073, 0.3715, 0.7362], ["Zr", 0.8336, 0.5137, 0.9387], ["O", 0.8389, 0.6684, 0.9655], ["Ge", 0.4865, 0.4604, 0.8403], ["Zr", 0.2997, 0.8974, 0.8079], ["O", 0.3319, 0.6699, 0.6453], ["O", 0.8384, 0.1191, 0.7022], ["O", 0.8139, 0.3404, 0.7046], ["Ge", 0.3089, 0.6702, 0.6833], ["O", 0.9932, 0.5548, 0.6494], ["O", 0.1883, 0.3399, 0.6464], ["O", 0.1045, 0.4153, 0.9162], ["Zr", 0.147, 0.0906, 0.7637], ["Zr", 0.5286, 0.4388, 0.773], ["O", 0.506, 0.5003, 0.9635], ["O", 0.4326, 0.9299, 0.7688], ["Zr", 0.7936, 0.8306, 0.75], ["O", 0.4224, 0.5703, 0.852], ["Zr", 0.6957, 0.1061, 0.8639], ["O", 0.975, 0.0198, 0.7361], ["O", 0.1065, 0.7258, 0.7974], ["O", 0.4429, 0.9705, 0.8453], ["O", 0.0778, 0.1483, 0.9149], ["Ge", 0.0125, 0.8491, 0.8673], ["O", 0.8852, 0.6918, 0.8478], ["O", 0.4659, 0.6836, 0.7009], ["O", 0.2783, 0.6487, 0.7529], ["Ge", 0.0268, 0.1503, 0.8768], ["O", 0.5235, 0.3828, 0.8691], ["O", 0.6416, 0.8644, 0.7649], ["O", 0.317, 0.6684, 0.9641], ["Zr", 0.4712, 0.116, 0.7476], ["O", 0.7689, 0.8139, 0.7044], ["O", 0.5465, 0.2515, 0.7871], ["O", 0.6713, 0.321, 0.6466], ["O", 0.0763, 0.1632, 0.7965], ["Ge", 0.2983, 0.3, 0.6689], ["O", 0.1525, 0.8424, 0.6457], ["O", 0.6643, 0.3341, 0.9647], ["O", 0.0085, 0.0095, 0.9653], ["O", 0.7383, 0.622, 0.7627], ["O", 0.1723, 0.1539, 0.6916], ["Zr", 0.0764, 0.5412, 0.7734], ["Ge", 0.4537, 0.761, 0.7711], ["O", 0.4536, 0.6351, 0.9145], ["Zr", 0.6139, 0.6494, 0.6771], ["O", 0.3614, 0.3632, 0.8112], ["Ge", 0.7868, 0.4772, 0.7224], ["Zr", 0.7449, 0.4724, 0.8753], ["O", 0.8734, 0.1885, 0.9599], ["O", 0.0545, 0.3563, 0.7454], ["O", 0.2794, 0.8072, 0.6949], ["O", 0.5006, 0.4953, 0.6444], ["Zr", 0.8773, 0.6697, 0.8007], ["O", 0.3126, 0.3035, 0.7531], ["Zr", 0.1357, 0.9824, 0.9373], ["Ge", 0.8798, 0.251, 0.7297], ["O", 0.1903, 0.8996, 0.8538], ["Zr", 0.2766, 0.9835, 0.6859], ["O", 0.3371, 0.1564, 0.9618], ["Ge", 0.9663, 0.6961, 0.6669], ["Ge", 0.0384, 0.2623, 0.9393], ["O", 0.3118, 0.0575, 0.9072], ["Zr", 0.7297, 0.2644, 0.802], ["Zr", 0.2642, 0.6147, 0.9232], ["O", 0.4118, 0.4246, 0.6961], ["O", 0.5082, 0.0988, 0.7037], ["O", 0.9812, 0.9904, 0.8577], ["O", 0.8276, 0.6919, 0.6438], ["O", 0.4993, 0.0155, 0.6474], ["O", 0.3088, 0.7696, 0.8886], ["O", 0.9496, 0.562, 0.742], ["O", 0.7914, 0.5812, 0.6918], ["O", 0.1636, 0.8456, 0.9633], ["Zr", 0.2953, 0.4696, 0.7301], ["O", 0.6574, 0.8004, 0.9604], ["O", 0.5129, 0.0242, 0.9623], ["O", 0.8155, 0.1515, 0.6455], ["O", 0.1855, 0.5004, 0.697], ["O", 0.5336, 0.0529, 0.897], ["O", 0.6501, 0.8038, 0.6469], ["O", 0.1362, 0.4489, 0.8055], ["O", 0.2798, 0.0467, 0.7881], ["Zr", 0.4547, 0.7639, 0.855], ["O", 0.9512, 0.8647, 0.7824], ["O", 0.1618, 0.292, 0.856], ["O", 0.4649, 0.5861, 0.7615], ["O", 0.7316, 0.315, 0.8482], ["O", 0.3383, 0.1745, 0.6481], ["O", 0.7504, 0.2056, 0.758], ["O", 0.9845, 0.0018, 0.6455], ["O", 0.0393, 0.8498, 0.6919], ["O", 0.6464, 0.892, 0.8649], ["O", 0.4003, 0.7548, 0.8094], ["Ge", 0.3486, 0.9555, 0.8805], ["O", 0.7014, 0.5982, 0.9145], ["Zr", 0.9512, 0.0074, 0.6888], ["Zr", 0.5147, 0.1676, 0.9338], ["Zr", 0.6777, 0.1722, 0.6722], ["O", 0.2721, 0.0368, 0.7302], ["O", 0.017, 0.8465, 0.9055], ["O", 0.6384, 0.5359, 0.8148], ["O", 0.7313, 0.1016, 0.8206], ["Ge", 0.1736, 0.3168, 0.8172], ["Ge", 0.595, 0.6419, 0.9371], ["O", 0.18, 0.3335, 0.965], ["O", 0.993, 0.5068, 0.9636], ["O", 0.8784, 0.4763, 0.797]]}, "structure_after_r2scan": {"lattice_angstrom": [[9.228, 5.328, 0.0], [-9.228, 5.328, 0.0], [0.0, 0.0, 44.939]], "sites_fractional": [["Si", 0.9994, 0.5116, 0.6128], ["Si", 0.1661, 0.835, 0.6089], ["Si", 0.9984, 0.0016, 0.6098], ["Si", 0.1702, 0.3359, 0.6094], ["Si", 0.3318, 0.6665, 0.6094], ["Si", 0.3324, 0.1677, 0.6104], ["Si", 0.4999, 0.5001, 0.608], ["Si", 0.6644, 0.8314, 0.61], ["Si", 0.4978, 0.0016, 0.6109], ["Si", 0.6671, 0.3325, 0.6106], ["Si", 0.8308, 0.6701, 0.6086], ["Si", 0.8311, 0.1648, 0.6095], ["C", 0.1661, 0.6682, 0.5959], ["C", 0.3327, 0.0023, 0.5965], ["C", 0.1665, 0.1672, 0.5959], ["C", 0.3337, 0.5018, 0.5949], ["C", 0.4989, 0.8353, 0.5967], ["C", 0.4997, 0.3319, 0.5963], ["C", 0.6653, 0.6673, 0.5949], ["C", 0.8316, 0.999, 0.5958], ["C", 0.6651, 0.1663, 0.5957], ["C", 0.8315, 0.5018, 0.5966], ["C", 0.9995, 0.8351, 0.5956], ["C", 0.0004, 0.3388, 0.5988], ["Si", 0.1661, 0.6663, 0.554], ["Si", 0.3334, 0.0007, 0.554], ["Si", 0.1668, 0.1665, 0.5539], ["Si", 0.3333, 0.5004, 0.5535], ["Si", 0.5, 0.8341, 0.5542], ["Si", 0.4999, 0.3324, 0.554], ["Si", 0.6665, 0.6669, 0.5534], ["Si", 0.8326, 0.9993, 0.5539], ["Si", 0.6659, 0.1662, 0.554], ["Si", 0.8331, 0.4999, 0.5543], ["Si", 0.9998, 0.8337, 0.5537], ["Si", 0.0001, 0.3352, 0.5549], ["C", 0.1667, 0.5, 0.5399], ["C", 0.3333, 0.8333, 0.5399], ["C", 0.1667, 1.0, 0.5399], ["C", 0.3333, 0.3333, 0.5399], ["C", 0.5, 0.6667, 0.5399], ["C", 0.5, 0.1667, 0.5399], ["C", 0.6667, 0.5, 0.5399], ["C", 0.8333, 0.8333, 0.5399], ["C", 0.6667, 1.0, 0.5399], ["C", 0.8333, 0.3333, 0.5399], ["C", 0.0, 0.6667, 0.5399], ["C", 0.0, 0.1667, 0.5399], ["Si", 0.1667, 0.5, 0.4978], ["Si", 0.3333, 0.8333, 0.4978], ["Si", 0.1667, 1.0, 0.4978], ["Si", 0.3333, 0.3333, 0.4978], ["Si", 0.5, 0.6667, 0.4978], ["Si", 0.5, 0.1667, 0.4978], ["Si", 0.6667, 0.5, 0.4978], ["Si", 0.8333, 0.8333, 0.4978], ["Si", 0.6667, 1.0, 0.4978], ["Si", 0.8333, 0.3333, 0.4978], ["Si", 0.0, 0.6667, 0.4978], ["Si", 0.0, 0.1667, 0.4978], ["C", 0.1667, 0.6667, 0.4837], ["C", 0.3333, 0.0, 0.4837], ["C", 0.1667, 0.1667, 0.4837], ["C", 0.3333, 0.5, 0.4837], ["C", 0.5, 0.8333, 0.4837], ["C", 0.5, 0.3333, 0.4837], ["C", 0.6667, 0.6667, 0.4837], ["C", 0.8333, 0.0, 0.4837], ["C", 0.6667, 0.1667, 0.4837], ["C", 0.8333, 0.5, 0.4837], ["C", 0.0, 0.8333, 0.4837], ["C", 0.0, 0.3333, 0.4837], ["Si", 0.1667, 0.6667, 0.4417], ["Si", 0.3333, 0.0, 0.4417], ["Si", 0.1667, 0.1667, 0.4417], ["Si", 0.3333, 0.5, 0.4417], ["Si", 0.5, 0.8333, 0.4417], ["Si", 0.5, 0.3333, 0.4417], ["Si", 0.6667, 0.6667, 0.4417], ["Si", 0.8333, 0.0, 0.4417], ["Si", 0.6667, 0.1667, 0.4417], ["Si", 0.8333, 0.5, 0.4417], ["Si", 0.0, 0.8333, 0.4417], ["Si", 0.0, 0.3333, 0.4417], ["C", 1.0, 0.5, 0.4278], ["C", 0.1667, 0.8333, 0.4278], ["C", 0.0, 0.0, 0.4278], ["C", 0.1667, 0.3333, 0.4278], ["C", 0.3333, 0.6667, 0.4278], ["C", 0.3333, 0.1667, 0.4278], ["C", 0.5, 0.5, 0.4278], ["C", 0.6667, 0.8333, 0.4278], ["C", 0.5, 1.0, 0.4278], ["C", 0.6667, 0.3333, 0.4278], ["C", 0.8333, 0.6667, 0.4278], ["C", 0.8333, 0.1667, 0.4278], ["Si", 1.0, 0.5, 0.3857], ["Si", 0.1667, 0.8333, 0.3857], ["Si", 0.0, 0.0, 0.3857], ["Si", 0.1667, 0.3333, 0.3857], ["Si", 0.3333, 0.6667, 0.3857], ["Si", 0.3333, 0.1667, 0.3857], ["Si", 0.5, 0.5, 0.3857], ["Si", 0.6667, 0.8333, 0.3857], ["Si", 0.5, 1.0, 0.3857], ["Si", 0.6667, 0.3333, 0.3857], ["Si", 0.8333, 0.6667, 0.3857], ["Si", 0.8333, 0.1667, 0.3857], ["C", 0.1667, 0.6667, 0.3717], ["C", 0.3333, 0.0, 0.3717], ["C", 0.1667, 0.1667, 0.3717], ["C", 0.3333, 0.5, 0.3717], ["C", 0.5, 0.8333, 0.3717], ["C", 0.5, 0.3333, 0.3717], ["C", 0.6667, 0.6667, 0.3717], ["C", 0.8333, 0.0, 0.3717], ["C", 0.6667, 0.1667, 0.3717], ["C", 0.8333, 0.5, 0.3717], ["C", 0.0, 0.8333, 0.3717], ["C", 0.0, 0.3333, 0.3717], ["H", 0.1667, 0.6667, 0.3479], ["H", 0.3333, 0.0, 0.3479], ["H", 0.1667, 0.1667, 0.3479], ["H", 0.3333, 0.5, 0.3479], ["H", 0.5, 0.8333, 0.3479], ["H", 0.5, 0.3333, 0.3479], ["H", 0.6667, 0.6667, 0.3479], ["H", 0.8333, 0.0, 0.3479], ["H", 0.6667, 0.1667, 0.3479], ["H", 0.8333, 0.5, 0.3479], ["H", 0.0, 0.8333, 0.3479], ["H", 0.0, 0.3333, 0.3479], ["Si", 0.9997, 0.5008, 0.0003], ["Si", 0.1667, 0.8306, 0.0002], ["Si", 0.0011, 0.9983, 0.0013], ["Si", 0.1702, 0.3306, 0.0014], ["Si", 0.3282, 0.6623, 0.9997], ["Si", 0.3336, 0.1619, 0.9988], ["Si", 0.5011, 0.498, 0.0006], ["Si", 0.6643, 0.8245, 0.9978], ["Si", 0.5031, 0.0, 0.9986], ["Si", 0.6659, 0.3309, 0.0012], ["Si", 0.8358, 0.6678, 0.0022], ["Si", 0.8412, 0.1669, 0.9978], ["C", 0.1652, 0.6651, 0.0144], ["C", 0.3354, 0.9976, 0.0133], ["C", 0.1694, 0.1643, 0.0145], ["C", 0.3348, 0.4994, 0.014], ["C", 0.4995, 0.8306, 0.0118], ["C", 0.4979, 0.3293, 0.0137], ["C", 0.6667, 0.6646, 0.0146], ["C", 0.8309, 0.9962, 0.0123], ["C", 0.6718, 0.1653, 0.0127], ["C", 0.8328, 0.4975, 0.0146], ["C", 0.0027, 0.8337, 0.015], ["C", 0.0024, 0.3336, 0.0133], ["Si", 0.1663, 0.6665, 0.0561], ["Si", 0.3337, 0.9997, 0.0556], ["Si", 0.1678, 0.1662, 0.0562], ["Si", 0.3335, 0.5001, 0.056], ["Si", 0.4999, 0.833, 0.0551], ["Si", 0.4989, 0.3323, 0.0559], ["Si", 0.6664, 0.6666, 0.0562], ["Si", 0.8319, 0.9989, 0.0553], ["Si", 0.6681, 0.1661, 0.0554], ["Si", 0.8333, 0.4993, 0.0563], ["Si", 0.0008, 0.8337, 0.0564], ["Si", 0.9999, 0.3333, 0.0557], ["C", 0.1667, 0.5, 0.0699], ["C", 0.3333, 0.8333, 0.0699], ["C", 0.1667, 1.0, 0.0699], ["C", 0.3333, 0.3333, 0.0699], ["C", 0.5, 0.6667, 0.0699], ["C", 0.5, 0.1667, 0.0699], ["C", 0.6667, 0.5, 0.0699], ["C", 0.8333, 0.8333, 0.0699], ["C", 0.6667, 1.0, 0.0699], ["C", 0.8333, 0.3333, 0.0699], ["C", 0.0, 0.6667, 0.0699], ["C", 0.0, 0.1667, 0.0699], ["Si", 0.1667, 0.5, 0.1121], ["Si", 0.3333, 0.8333, 0.1121], ["Si", 0.1667, 1.0, 0.1121], ["Si", 0.3333, 0.3333, 0.1121], ["Si", 0.5, 0.6667, 0.1121], ["Si", 0.5, 0.1667, 0.1121], ["Si", 0.6667, 0.5, 0.1121], ["Si", 0.8333, 0.8333, 0.1121], ["Si", 0.6667, 1.0, 0.1121], ["Si", 0.8333, 0.3333, 0.1121], ["Si", 0.0, 0.6667, 0.1121], ["Si", 0.0, 0.1667, 0.1121], ["C", 0.1667, 0.6667, 0.1261], ["C", 0.3333, 0.0, 0.1261], ["C", 0.1667, 0.1667, 0.1261], ["C", 0.3333, 0.5, 0.1261], ["C", 0.5, 0.8333, 0.1261], ["C", 0.5, 0.3333, 0.1261], ["C", 0.6667, 0.6667, 0.1261], ["C", 0.8333, 0.0, 0.1261], ["C", 0.6667, 0.1667, 0.1261], ["C", 0.8333, 0.5, 0.1261], ["C", 0.0, 0.8333, 0.1261], ["C", 0.0, 0.3333, 0.1261], ["Si", 0.1667, 0.6667, 0.1681], ["Si", 0.3333, 0.0, 0.1681], ["Si", 0.1667, 0.1667, 0.1681], ["Si", 0.3333, 0.5, 0.1681], ["Si", 0.5, 0.8333, 0.1681], ["Si", 0.5, 0.3333, 0.1681], ["Si", 0.6667, 0.6667, 0.1681], ["Si", 0.8333, 0.0, 0.1681], ["Si", 0.6667, 0.1667, 0.1681], ["Si", 0.8333, 0.5, 0.1681], ["Si", 0.0, 0.8333, 0.1681], ["Si", 0.0, 0.3333, 0.1681], ["C", 1.0, 0.5, 0.182], ["C", 0.1667, 0.8333, 0.182], ["C", 0.0, 0.0, 0.182], ["C", 0.1667, 0.3333, 0.182], ["C", 0.3333, 0.6667, 0.182], ["C", 0.3333, 0.1667, 0.182], ["C", 0.5, 0.5, 0.182], ["C", 0.6667, 0.8333, 0.182], ["C", 0.5, 1.0, 0.182], ["C", 0.6667, 0.3333, 0.182], ["C", 0.8333, 0.6667, 0.182], ["C", 0.8333, 0.1667, 0.182], ["Si", 1.0, 0.5, 0.2241], ["Si", 0.1667, 0.8333, 0.2241], ["Si", 0.0, 0.0, 0.2241], ["Si", 0.1667, 0.3333, 0.2241], ["Si", 0.3333, 0.6667, 0.2241], ["Si", 0.3333, 0.1667, 0.2241], ["Si", 0.5, 0.5, 0.2241], ["Si", 0.6667, 0.8333, 0.2241], ["Si", 0.5, 1.0, 0.2241], ["Si", 0.6667, 0.3333, 0.2241], ["Si", 0.8333, 0.6667, 0.2241], ["Si", 0.8333, 0.1667, 0.2241], ["C", 0.1667, 0.6667, 0.2381], ["C", 0.3333, 0.0, 0.2381], ["C", 0.1667, 0.1667, 0.2381], ["C", 0.3333, 0.5, 0.2381], ["C", 0.5, 0.8333, 0.2381], ["C", 0.5, 0.3333, 0.2381], ["C", 0.6667, 0.6667, 0.2381], ["C", 0.8333, 0.0, 0.2381], ["C", 0.6667, 0.1667, 0.2381], ["C", 0.8333, 0.5, 0.2381], ["C", 0.0, 0.8333, 0.2381], ["C", 0.0, 0.3333, 0.2381], ["H", 0.1667, 0.6667, 0.262], ["H", 0.3333, 0.0, 0.262], ["H", 0.1667, 0.1667, 0.262], ["H", 0.3333, 0.5, 0.262], ["H", 0.5, 0.8333, 0.262], ["H", 0.5, 0.3333, 0.262], ["H", 0.6667, 0.6667, 0.262], ["H", 0.8333, 0.0, 0.262], ["H", 0.6667, 0.1667, 0.262], ["H", 0.8333, 0.5, 0.262], ["H", 0.0, 0.8333, 0.262], ["H", 0.0, 0.3333, 0.262], ["O", 0.6826, 0.3262, 0.9099], ["O", 0.9471, 0.5427, 0.9046], ["O", 0.8865, 0.1547, 0.8756], ["O", 0.6126, 0.3357, 0.7346], ["Zr", 0.8099, 0.5119, 0.9385], ["O", 0.8449, 0.6714, 0.9665], ["Ge", 0.5294, 0.4706, 0.8367], ["Zr", 0.328, 0.8489, 0.8075], ["O", 0.3307, 0.6627, 0.6453], ["O", 0.8444, 0.1013, 0.7018], ["O", 0.8278, 0.3314, 0.7072], ["Ge", 0.3095, 0.6462, 0.6836], ["O", 0.9972, 0.5487, 0.6492], ["O", 0.1923, 0.3387, 0.6453], ["O", 0.0842, 0.386, 0.9171], ["Zr", 0.1597, 0.0408, 0.7638], ["Zr", 0.5313, 0.4028, 0.7697], ["O", 0.5037, 0.4964, 0.9642], ["O", 0.4468, 0.8883, 0.7637], ["Zr", 0.8091, 0.8036, 0.7472], ["O", 0.4533, 0.57, 0.8482], ["Zr", 0.6791, 0.0507, 0.8631], ["O", 0.9872, 0.0003, 0.7372], ["O", 0.1236, 0.6917, 0.7988], ["O", 0.4286, 0.8823, 0.851], ["O", 0.0667, 0.1218, 0.9144], ["Ge", 0.0165, 0.8209, 0.866], ["O", 0.9035, 0.6556, 0.847], ["O", 0.4823, 0.6959, 0.6978], ["O", 0.2756, 0.599, 0.7495], ["Ge", 0.0258, 0.1187, 0.8753], ["O", 0.5789, 0.4034, 0.8658], ["O", 0.6502, 0.8148, 0.7646], ["O", 0.3012, 0.6483, 0.9637], ["Zr", 0.4789, 0.0791, 0.7473], ["O", 0.7819, 0.8058, 0.7029], ["O", 0.5598, 0.2258, 0.7866], ["O", 0.6706, 0.3183, 0.6472], ["O", 0.1075, 0.1162, 0.7994], ["Ge", 0.3033, 0.3043, 0.6685], ["O", 0.1624, 0.8351, 0.6454], ["O", 0.6618, 0.3303, 0.9644], ["O", 0.0113, 0.0073, 0.9651], ["O", 0.7491, 0.5845, 0.7555], ["O", 0.1709, 0.1959, 0.6965], ["Zr", 0.1012, 0.5051, 0.7781], ["Ge", 0.4577, 0.7161, 0.766], ["O", 0.4467, 0.6269, 0.915], ["Zr", 0.6192, 0.6555, 0.6755], ["O", 0.3918, 0.3428, 0.8124], ["Ge", 0.8003, 0.4699, 0.7266], ["Zr", 0.7807, 0.4396, 0.8722], ["O", 0.8683, 0.1768, 0.9603], ["O", 0.0531, 0.3232, 0.7468], ["O", 0.2626, 0.7711, 0.6958], ["O", 0.5007, 0.4951, 0.6443], ["Zr", 0.895, 0.6239, 0.7945], ["O", 0.318, 0.2612, 0.7549], ["Zr", 0.1309, 0.9646, 0.9372], ["Ge", 0.8814, 0.2264, 0.7299], ["O", 0.1998, 0.8855, 0.8543], ["Zr", 0.3025, 0.9596, 0.6829], ["O", 0.3338, 0.1462, 0.9614], ["Ge", 0.9745, 0.6896, 0.6681], ["Ge", 0.0325, 0.2342, 0.9401], ["O", 0.3083, 0.0366, 0.9084], ["Zr", 0.7313, 0.223, 0.8018], ["Zr", 0.164, 0.5861, 0.9304], ["O", 0.427, 0.4201, 0.696], ["O", 0.5207, 0.0648, 0.7033], ["O", 0.9698, 0.9528, 0.8573], ["O", 0.8304, 0.6838, 0.6456], ["O", 0.4919, 0.0129, 0.6479], ["O", 0.2808, 0.7436, 0.8979], ["O", 0.95, 0.5331, 0.7518], ["O", 0.8299, 0.5804, 0.6955], ["O", 0.161, 0.8297, 0.9633], ["Zr", 0.277, 0.4087, 0.7289], ["O", 0.6546, 0.8001, 0.9611], ["O", 0.5138, 0.0206, 0.9621], ["O", 0.815, 0.1497, 0.6454], ["O", 0.1943, 0.4723, 0.6957], ["O", 0.5282, 0.0403, 0.8957], ["O", 0.6579, 0.8087, 0.6461], ["O", 0.1515, 0.3978, 0.8069], ["O", 0.3048, 0.9986, 0.7844], ["Zr", 0.4552, 0.7122, 0.8753], ["O", 0.97, 0.8226, 0.7784], ["O", 0.1824, 0.2512, 0.8575], ["O", 0.4655, 0.5428, 0.7558], ["O", 0.734, 0.2669, 0.8486], ["O", 0.3314, 0.1699, 0.6488], ["O", 0.7516, 0.1667, 0.7583], ["O", 0.9954, 0.0065, 0.646], ["O", 0.0563, 0.8552, 0.6906], ["O", 0.6518, 0.8585, 0.8766], ["O", 0.3888, 0.7002, 0.8027], ["Ge", 0.3385, 0.9216, 0.8826], ["O", 0.6979, 0.5989, 0.9176], ["Zr", 0.9717, 0.0068, 0.6895], ["Zr", 0.5115, 0.1576, 0.9333], ["Zr", 0.6867, 0.1752, 0.6726], ["O", 0.2881, 0.024, 0.7263], ["O", 0.0219, 0.8248, 0.9048], ["O", 0.6635, 0.5284, 0.808], ["O", 0.6733, 0.0333, 0.8193], ["Ge", 0.2018, 0.2752, 0.8187], ["Ge", 0.585, 0.6405, 0.9385], ["O", 0.1759, 0.3224, 0.9651], ["O", 0.9948, 0.512, 0.9631], ["O", 0.8984, 0.4309, 0.8032]]}, "definitions": "The barrier for holes is the channel's valence edge less the insulator's, and that for electrons is the insulator's conduction edge less the channel's. By our own rule, the glass's valence edge passes over one filled level for every 20 anions, which in oxides usually puts it 0.2 to 0.7 eV under the highest, and with nitrogen can put it further. Its conduction edge passes over up to as many empty levels that are spread over fewer than ten atoms.", "run_times": ["r²SCAN and HSE06 on the channel's crystal (8 atoms): 8 s on 16 vCPUs (Intel Xeon).", "melt, quench and vibrations of the glass with PET-MAD, 6 runs (105 atoms): 1,960 to 2,184 s each on 4 vCPUs (AMD EPYC).", "r²SCAN relaxation of the glass in the DFT code, 6 runs (105 atoms): 187 to 581 s each on 16 vCPUs (AMD EPYC, Intel Xeon).", "levels of the glass in the DFT code, once with HSE06 and twice with dielectric-dependent PBE0, 6 runs (105 atoms): 316 to 490 s each on 16 vCPUs (AMD EPYC).", "melt and quench of the insulator on the channel with PET-MAD, 10 runs (279 atoms): 527 to 1,954 s each on 16 vCPUs (AMD EPYC, Intel Xeon).", "r²SCAN relaxation of the stack in the DFT code, 10 runs (375 atoms): 231 to 490 s each on 16 vCPUs (Intel Xeon)."]}